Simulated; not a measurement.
{"formula": "LaPd2F8", "space_group": "C2/m", "property": "effective masses", "method": {"name": "r²SCAN without spin–orbit coupling or phonons, as the bare bands' conductivity masses, averaged over each edge's carriers at 300 K", "program": "The DFT code and BoltzTraP2 26.3.1"}, "notes": ["A carrier's mass is the harmonic mean over directions.", "The distance to the next band is the least at one k-point, among the states within 0.1 eV of the edge.", "The masses are averaged over magnetic domains.", "The moments are held in their order, which a real crystal may have lost at 300 K. Another order, even of nearly the same energy, can halve or double a heavy mass.", "Values are capped at 50 mₑ. A heavier mass is only rough, and the interpolation's noise can make it far too light.", "The remaining notes are on the crystal's structure and ground state.", "r²SCAN can choose the wrong magnetic order, or give one to a crystal that really has none."], "caution": "Some of these results are doubtful; see the notes after them.", "structure": {"cell": {"a": 7.958, "b": 7.82, "c": 5.714, "beta": 113.01}, "sites": [["La", "2a", 0, 0, 0], ["Pd", "4i", 0.4296, 0, 0.7474], ["F", "4i", 0.1893, 0, 0.7595], ["F", "4i", 0.3319, 0, 0.2836], ["F", "8j", 0.0721, 0.2519, 0.2595]], "relaxed_in": "r²SCAN", "starting_structure": "a calculated one from the Alexandria database"}, "values": {"electron_mass_mₑ": "over 50", "electron_masses_by_direction_mₑ": {"along b": 40, "at 18° from [10−1]": 46, "at 2° from [101]": "over 50"}, "electron_density_of_states_mass_mₑ": 20, "effective_density_of_conduction_states_at_300_K_per_cm3": 2.2e+21, "distance_to_the_next_conduction_band_of_its_spin_eV": 0.45, "hole_mass_mₑ": 17, "hole_masses_by_direction_mₑ": {"along c": 6.9, "normal to the bc plane": 48, "along b": "over 50"}, "hole_density_of_states_mass_mₑ": 18, "effective_density_of_valence_states_at_300_K_per_cm3": 1.9e+21, "distance_to_the_next_valence_band_of_its_spin_eV": 0.45}, "ground_state": {"method": "r²SCAN", "program": "dft", "energy_above_hull_meV_per_atom": 49, "magnetic_order": "antiferromagnetic"}, "notes_on_the_results": {"notes": ["Electrons: 40.1 mₑ along b, 46.2 at 18° from [10−1] and 89 at 2° from [101], with a harmonic mean of 52. Their density-of-states mass, with all bands and valleys, is 19.9 mₑ. At the edge's own wavevector, the next band of its spin lies 0.69 eV higher. Among the states within 0.1 eV of the edge, that vertical distance falls to about 0.45 eV.", "Holes: 6.88 mₑ along c, 48.5 normal to the bc plane and 150 along b, with a harmonic mean of 17.4. Their density-of-states mass, with all bands and valleys, is 18.2 mₑ. At the edge's own wavevector, the next band of its spin lies 0.54 eV lower. Among the states within 0.1 eV of the edge, that vertical distance falls to about 0.45 eV.", "The gap of these bands, 1.13 eV, is well under HSE06's, 2.46, so their edges may be other states than the real ones, or have other shapes.", "The magnetic cell is twice as large as the crystal's primitive cell. That folds the bands, so the next band can be the same one, brought from another wavevector.", "The remaining notes are on the crystal's structure and ground state.", "The crystal's relaxation moved far from the starting structure.", "Without a U, the gap in r²SCAN of a compound with moments on an open d shell can be several times too narrow."], "on_the_method": {"known_error": "We have no test on magnets or on bands as narrow as its electrons' and holes', whose masses depend strongly on the functional, and whose real carriers often hop as small polarons."}}, "run_times": {"this_property": ["r²SCAN single point with band energies, 5 runs (22 atoms, 120 k-points, spin-polarised): from 16 s (bands at 2 k-points) to 76 s (bands at 320 k-points) on 16 vCPUs (AMD EPYC), summing to 4.3 min.", "BoltzTraP2, band interpolation and Boltzmann transport (22 atoms, 6 bands, 355 irreducible k-points): 3 s on 4 vCPUs (AMD EPYC).", "Together these used 69 vCPU-minutes."]}}